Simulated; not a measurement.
{"formula": "In2ZrNb2S6", "space_group": "R32", "property": "relaxed structure and formation energy", "method": {"name": "r²SCAN+rVV10", "program": "dft", "known_error": "On layered crystals in our tests, it missed measured formation enthalpies by 0.08 eV per atom and volumes by 1.9% on average. Its competing phases and elements may have used any of our builds. Put on one zero, their energies agreed within 0.13 meV per atom in nine of ten, but about one magnetic run in fifty ended in another state."}, "notes": ["A learned potential took the relaxation's first steps, and DFT finished it. No distortion of lower symmetry was looked for, except any that an order of spins or orbitals brings, so the crystal may be unstable against one.", "The hull is built from a list of measured and predicted phases of these elements, in the same method. Most of those were relaxed by a learned potential and then loosely by DFT, which in a few left the potential's cell as it was.", "In our tests the cohesive energies of 22 transition metals missed by 0.4 eV per atom on average, and a compound carries its elements' errors in proportion.", "The states at the Fermi level are averaged over about 0.1 eV.", "Our list of phases has no other structure of this formula, so none was compared."], "caution": "Some of these results are doubtful; see the notes after them.", "structure": {"cell": {"a": 5.934, "c": 24.258}, "sites": [["In", "6c", 0, 0, 0.1826], ["Zr", "3a", 0, 0, 0], ["Nb", "6c", 0, 0, 0.3337], ["S", "18f", 0.0006, 0.3447, 0.0643]], "relaxed_in": "r²SCAN+rVV10", "before_relaxation": {"source": "a calculated one, made by putting other elements into a structure from the Materials Project or the Crystallography Open Database and relaxing it with the learned potential PET-OMat", "space_group": "R32", "cell": {"a": 5.981, "c": 25.745}, "sites": [["In", "6c", 0, 0, 0.1946], ["Zr", "3a", 0, 0, 0], ["Nb", "6c", 0, 0, 0.3338], ["S", "18f", 0.0005, 0.3402, 0.0606]]}}, "values": {"formation_energy_eV_per_atom": -1.177, "energy_above_hull_meV_per_atom": 84, "cohesive_energy_eV_per_atom": 5.11, "band_gap_eV": 0.0, "states_at_fermi_level_per_eV_per_atom": 0.44, "unenhanced_sommerfeld_coefficient_mJ_per_K2_per_mol_of_atoms": 1.03, "density_g_per_cm3": 4.71, "volume_Å3_per_atom": 22.42, "magnetic_order": "ferromagnetic", "kind_of_order_is_decided_in_this_method": false, "dimensions_of_bonding": 2, "is_polar": false, "nearest_neighbours_Å": {"Nb–S": 2.49, "Zr–S": 2.57, "In–S": 2.86}, "neighbours": {"In": "3 S at 2.86 Å and 3 In at 3.51 Å", "Zr": "6 S at 2.57 Å and 6 Nb at 3.43 Å [ZrS₆ trigonal prism]", "Nb": "6 S (3 at 2.49 and 3 at 2.50 Å), 3 Zr at 3.43 Å and 3 Nb at 3.43 Å [NbS₆ trigonal prism]", "S": "2 Nb at 2.49 and 2.50 Å, 1 Zr at 2.57 Å and 1 In at 2.86 Å"}, "shortest_distances_of_other_pairs_Å": {"In–Nb": 3.66}, "lowest_mixture_of_other_formulas": [{"formula": "InNbS2", "space_group": "P-6m2", "share_of_atoms": 0.727, "formation_energy_eV_per_atom": -1.061, "structure_is_from": "the Materials Project"}, {"formula": "ZrS2", "space_group": "P-3m1", "share_of_atoms": 0.273, "formation_energy_eV_per_atom": -1.796, "structure_is_from": "the Materials Project"}], "energy_above_that_mixture_meV_per_atom": 84}, "notes_on_the_results": {"notes": ["Through its 3 S, In shares a face with 1 Nb, and corners with 3 Zr and 3 Nb. Through its 6 S, Zr shares edges with 6 Nb, and corners with 6 In. Through its 6 S, Nb shares a face with 1 In, edges with 3 Zr and 3 Nb, and corners with 3 In.", "The strongest bonds, judged by their lengths, form layers, and the shortest contact between those is In–In at 3.51 Å.", "The formation energy is relative to fcc In, ω-Zr (lower in r²SCAN+rVV10 than its usual form), bcc Nb and orthorhombic S₈.", "The magnetic order is undecided, since the lowest states are too close to rank with confidence. DFT often gives a metal weak moments that the real one lacks, so this one's may not be real."]}, "run_times": {"relaxation_and_ground_state": ["r²SCAN+rVV10 single point, 17 runs: from 6 s (11 atoms, 32 k-points, spin-polarised) to 3.5 min (22 atoms, 98 k-points, spin-polarised, light settings) on 4 vCPUs, summing to 12 min.", "r²SCAN+rVV10 single point, 2 runs (22 atoms, 100 k-points, spin-polarised, light settings): 4 to 5 s each on one H100 GPU.", "r²SCAN+rVV10 relaxation, 3 runs (11 atoms): from 3 s (196 k-points, spin-polarised, 2 steps) to 6 s (196 k-points, spin-polarised, 8 steps) on one H100 GPU, summing to 13 s.", "r²SCAN+rVV10 relaxation (11 atoms, 392 k-points, spin-polarised, 4 steps): 2.1 min on 4 vCPUs (AMD EPYC 7R43).", "r²SCAN+rVV10 relaxation (22 atoms, 196 k-points, spin-polarised, 3 steps): 47 s on 16 vCPUs (AMD EPYC).", "r²SCAN+rVV10 single point with band energies (11 atoms, 392 k-points, bands at 151 k-points, spin-polarised): 4 s on one H100 GPU.", "Together these used 71 vCPU-minutes and 27 s of an H100."]}}